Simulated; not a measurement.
{"formula": "Pd6Zn2Si", "space_group": "P-62m", "property": "optical response and colour of a metal", "method": {"name": "r²SCAN", "program": "dft", "known_error": "In our tests on 21 metals, its reflectance near 633 nm missed the measured one by 4 percentage points in the median, but by 19 to 28 in copper, TiN and AuAl₂, and in an earlier test by 38 in VN."}, "notes": ["The spectrum is that of independent particles, without local fields or spin–orbit coupling. The free electrons' damping isn't calculated, but taken as 0.1 eV. The transitions between bands are smeared by 0.1 eV, and their lifetimes, which would smooth peaks and dips, are left out.", "A reflectance is a flat surface's at normal incidence, and the colour is that of its mirror reflection in daylight. They and ε are means over polarisations. The film is free-standing and has that mean ε, and the sunlight is AM1.5G. The sphere is far smaller than the wavelength, and a value for a range is a mean over photon energy.", "The lowest plasmon is taken as the first energy at which ε₁ rises through zero with an ε₂ under 2, or under 5 if that zero is sharp."], "structure": {"cell": {"a": 7.084, "c": 2.96}, "sites": [["Pd", "3f", 0.2638, 0, 0], ["Pd", "3g", 0.6123, 0, 0.5], ["Zn", "2c", "1/3", "2/3", 0], ["Si", "1b", 0, 0, 0.5]], "relaxed_in": "r²SCAN", "starting_structure": "a calculated one from the Alexandria database"}, "values": {"unscreened_plasma_energy_of_free_electrons_eV": 5.77, "least_unscreened_plasma_energy_over_polarisations_eV": 5.58, "polarisation_of_plasmon_and_onset": "none, as they are those of the mean ε", "lowest_plasmon_eV": null, "interband_onset_eV": null, "reflectance_percent": {"450 nm": 51, "550 nm": 61, "633 nm": 65, "650 nm": 65}, "permittivity_at_633_nm": {"ε1": -9.6, "ε2": 15}, "interband_ε2": {"0.5 eV": 68, "0.75 eV": 45, "1 eV": 26, "1.25 eV": 22, "1.5 eV": 18, "2 eV": 14, "3 eV": 7.9, "5 eV": 5.1}, "plasmonic_quality_−ε1/ε2_at_633_nm": 0.63, "colour_CIELAB": {"L*": 82, "a*": 0, "b*": 9, "C*": 9}, "sunlight_absorbed_by_an_opaque_piece_percent": 33, "daylight_through_a_10_nm_film_percent": 32, "width_of_hyperbolic_range_eV": 0.0, "absorption_of_a_small_sphere_in_water_um2_per_um3": {"400 to 700 nm": 24, "700 to 1350 nm": 4.9}, "mean_interband_ε2_from_800_to_2500_nm": 33}, "ground_state": {"method": "r²SCAN", "program": "dft", "energy_above_hull_meV_per_atom": 41, "magnetic_order": "none"}, "notes_on_the_results": {"notes": ["The free electrons' plasma energy is 5.77 eV (5.9 across c and 5.6 along c). The mean ε₁ first rises through zero at 5.29 eV, but with an ε₂ of 4.9 that is too damped to count as a plasmon. With such a loss a zero counts only if its width is under a fifth of its energy, and this one's width is more than that energy. The mean ε has no plasmon up to 24 eV.", "The mean ε₂ of the transitions between bands is already over 1 at 0.3 eV, the lowest energy that is looked at, so no onset is given.", "The absorption of a small sphere of it in water has no strong, clear peak between 0.5 and 5 eV, but rises to 73 μm² per μm³ by 5 eV. The sphere's plasmon needs ε₁ near −3.5 and a small ε₂.", "From 4.75 eV to 6.10 eV, ε₁ is negative for one polarisation and positive for another, and that is the widest of several such stretches. But to count as hyperbolic it has to be larger in size than ε₂ in both, and no such range is 0.05 eV wide. Within that stretch it comes nearest at 5.24 eV, where ε is −0.87 + 5.1i across c and 1.6 + 4.7i along c."]}, "run_times": {"this_property": ["r²SCAN single point with independent-particle optics (9 atoms, 540 k-points, 142 bands, k·p interpolation between the k-points): 96 s on 4 vCPUs (AMD EPYC)."]}}